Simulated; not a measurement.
{"formula": "Ca2ThSi8O20", "space_group": "I422", "property": "point defect", "of": {"defect": "O vacancy", "site": ["O", "16k", 0.0485, 0.2463, 0.3733]}, "method": {"name": "DD-RSH-CAM supercell at one k-point, with the atoms held where r²SCAN left them after a search in PBEsol, and corrected for its size", "program": "VASP 6.6.1, with our DFT code for the band gap and the permittivities, and pydefect 0.10.1 for the correction", "known_error": "Seven anion vacancies' levels were 0.2 eV from measured ones on average."}, "notes": ["Only the nearest neighbours are listed, so longer bonds may be left out.", "The remaining notes are on the crystal's structure and ground state.", "The gap in r²SCAN is typically 20 to 30% too narrow, by our tests."], "caution": "Some of these results are doubtful; see the notes after them.", "values": {"host_band_gap_eV": 9.36, "stable_charges": [2, 0], "further_charges_may_be_stable": true, "transition_levels": [{"charges": "+2/0", "above_valence_band_eV": 4.72, "below_conduction_band_eV": 4.65}]}, "structure": {"cell": {"a": 7.478, "c": 15.041}, "sites": [["Ca", "4c", 0, 0.5, 0], ["Th", "2a", 0, 0, 0], ["Si", "16k", 0.1674, 0.2479, 0.6474], ["O", "8j", 0.2037, 0.7037, 0.25], ["O", "16k", 0.0485, 0.2463, 0.3733], ["O", "16k", 0.106, 0.2569, 0.9193]], "relaxed_in": "r²SCAN", "starting_structure": "a measured one from the Crystallography Open Database"}, "ground_state": {"method": "r²SCAN", "program": "our DFT code", "energy_above_hull_meV_per_atom": 0, "magnetic_order": "none"}, "notes_on_the_results": {"notes": ["Charges from +2 to 0 were calculated, in a supercell of 124 atoms whose images lie 10.6 Å apart. There, at one mean-value k-point, away from Γ, VASP relaxed ten defect structures with PBEsol, and then, with r²SCAN, the best at each charge that the defect held. A relaxation stops, often at its first step in the second functional, once it is predicted to gain under 4 meV more in the first or 8 meV in the second, and that gain is counted. One that runs out of steps may have up to 50 meV left. The size correction (after Kumagai and Oba) uses a static permittivity of 6.1 to 7.1 by axis. Of three sites it is on the one that is lowest at a charge of +2, by 0.56 and 1.79 eV in PBEsol. Its other charges were started only there, and on another site its levels may differ.", "VASP then ran DD-RSH-CAM on three of the defect's structures and on the perfect cell, with the atoms held. Those are the states that were stable in r²SCAN or might become so, and the hybrid hasn't tested any other charge. The valence-band top is the perfect cell's highest level, moved by r²SCAN's step from its k-point to the true top, and the gap of 9.4 eV is DD-RSH-CAM's by our DFT code. These values leave out spin–orbit coupling, which hardly changes the ground state's gap. DD-RSH-CAM's share of exact exchange falls from 100% at short range to 38% at long range, which is the inverse of the crystal's electronic permittivity, and is half way between at 0.3 Å. Where a band edge is made of f levels, DD-RSH-CAM's gap can be far too wide. In our tests of CeO₂ and ThO₂, whose f shells are empty, it is 5.0 and 7.3 eV, where HSE06 gives 3.6 and 6.1.", "As the Fermi level rises through the gap, the defect's charge goes from +2 to 0. (+2/0) lies 4.72 eV above the valence-band top and 4.65 eV below the conduction-band bottom. It takes more than one electron at once (negative U), and there the charge +1 lies 0.17 eV higher. No negative state was found to be stable in the gap.", "Counting from the valence-band top, the study from r²SCAN's energies, in HSE06's gap of 6.8 eV, has (+2/0) at 2.74 eV. That puts (+2/0) 4.05 eV below HSE06's conduction-band bottom.", "At a charge of +2, one Si atom nearby moves 1.1 Å away from the site, and then has 4 O at 1.59 to 1.72 Å, while one other Si atom moves 0.6 Å away from the site. At a charge of 0, its 2 nearest Si (at first 1.64 Å away) move about 0.3 Å inwards.", "At a charge of +1, DD-RSH-CAM leaves a force of 0.8 eV/Å, net of any in the perfect cell, on an atom of a localised state that misses being stable by 0.17 eV, so that state might gain up to some tenths of an eV by relaxing.", "No run was made at a negative charge, since the search stops where PBEsol shows no level of the defect's own for more electrons, so such a state isn't ruled out."]}, "run_times": {"this_property": ["Our DFT code, r²SCAN DFPT permittivity and Born charges with their ground state (31 atoms, 3×3×3 k-mesh, further k-points of its own for the field's response): 17 s on 16 vCPUs (AMD EPYC).", "Our DFT code, RPA@r²SCAN dielectric matrix at one q-point with its ground state (31 atoms, 4 k-points, 1,754 empty bands, 150 eV screening cutoff): 3.2 min on 16 vCPUs (Intel Xeon).", "Our DFT code, DD-RSH-CAM single point (31 atoms, 16 k-points): 67 s on 16 vCPUs (Intel Xeon).", "Our DFT code, r²SCAN single point (31 atoms, 3×3×3 k-mesh): 19 s on 4 vCPUs (AMD EPYC).", "Our DFT code, HSE06 single point (31 atoms, 16 k-points): 49 s on 16 vCPUs (AMD EPYC).", "Our DFT code, r²SCAN single point with band energies (31 atoms, 75 k-points, bands at 4 k-points): 32 s on 4 vCPUs (AMD EPYC).", "Our DFT code, r²SCAN DFPT Γ-point phonons, permittivity and Born charges with their ground state (31 atoms, 3×3×3 k-mesh, further k-points of its own for the field's response): 73 s on 16 vCPUs (AMD EPYC).", "pydefect, finite-size charge corrections, 10 runs: 2 to 3 s each on 4 vCPUs, summing to 22 s.", "Its runs, timed or not, include those on the perfect crystal, and the semilocal search for the defect's structures."]}}